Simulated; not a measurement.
{"formula": "Al2Si2O7", "space_group": "C2/c", "property": "lattice thermal conductivity", "of": {"temperature_K": 300}, "method": {"name": "the phonons' Boltzmann equation with three-phonon, four-phonon and isotope scattering, and wave-like tunnelling between branches, on forces from r²SCAN", "program": "The DFT code, phono3py 4.13 and FourPhonon 1.3, with our own scripts for the force constants", "known_error": "In our test of r²SCAN near 300 K on 44 crystals that are bonded in three dimensions, it lay typically 13% above single crystals' measured values and 50% above polycrystals', and one in ten was off by a factor of 2."}, "notes": ["The crystal is taken as perfectly ordered, and any mixing of its elements on one kind of site, as in a solid solution, would usually lower the conductivity, and greatly if their masses differ widely.", "The conductivity is a mean over directions, for the perfect lattice as it is at 0 K, whether or not that survives to this temperature.", "The force constants were fitted to the forces in 70 randomly displaced supercells, with Born charges found by perturbation theory with r²SCAN.", "The strongest bonds set the cubic forces' share, which says little of a loosely held atom.", "The carriers' medians are weighted by the heat that each mode carries, and that of the free path needn't be the product of the other two. These medians follow whichever modes still carry the heat, so more scattering can raise them.", "Branches are counted from the lowest at each wavevector.", "The phonons' mesh has 250 wavevectors, and a listed mode's share of the heat is that of all its equivalent wavevectors together. The modes nearest Γ also stand for the longer waves that the mesh misses, so their shares, and those of the lowest frequencies, depend on the mesh.", "Tunnelling between branches is in the conductivity, and is left out of the shares of the heat and of the medians.", "The grains' walls are taken to scatter every phonon. The values by axis within one grain have the bulk crystal's tunnelling.", "An element's sites are numbered in the order in which the structure lists them.", "Wavevectors q are in the reciprocal axes of the conventional cell.", "The remaining notes are on the crystal's structure and ground state.", "The gap in r²SCAN is typically 20 to 30% too narrow, by our tests."], "structure": {"cell": {"a": 6.91, "b": 7.656, "c": 9.4, "beta": 111.5}, "sites": [["Al", "8f", 0.1753, 0.0743, 0.4782], ["Si", "8f", 0.2386, 0.2533, 0.7953], ["O", "4e", 0, 0.6817, 0.25], ["O", "8f", 0.1078, 0.0901, 0.1055], ["O", "8f", 0.2144, 0.4209, 0.106], ["O", "8f", 0.2192, 0.2685, 0.366]], "relaxed_in": "r²SCAN", "starting_structure": "a calculated one from the Materials Project"}, "values": {"conductivity_W_per_m_K": 22, "conductivity_by_axis_W_per_m_K": {"a": 21, "b": 20, "c": 23}, "principal_conductivities_W_per_m_K": [20, 21, 24], "isotopically_pure_conductivity_W_per_m_K": 22, "conductivity_in_100_nm_grains_W_per_m_K": 10, "conductivity_by_axis_within_one_100_nm_grain_W_per_m_K": {"a": 10, "b": 10, "c": 11}, "frequency_below_which_heat_is_carried_in_100_nm_grains_cm-1": {"50%": 136, "90%": 378}, "percent_of_heat_by_the_lowest_three_branches_in_100_nm_grains": 51, "lattice_thermal_diffusivity_mm2_per_s": 9.0, "isochoric_heat_capacity_MJ_per_m3_K": 2.39, "heat_carriers": {"median_free_path_nm": 140, "median_speed_km_per_s": 4.7, "median_lifetime_ps": 26, "percent_of_heat_capacity_that_carries_half_the_heat": 0.59}, "frequency_below_which_heat_is_carried_cm-1": {"50%": 83, "90%": 256}, "percent_of_heat_by_frequency_cm-1": {"0 to 50": 12, "50 to 100": 48, "100 to 150": 16, "150 to 200": 8, "200 to 250": 5, "250 to 300": 3, "300 to 350": 2, "350 to 400": 1, "over 400": 4}, "percent_of_heat_by_branch": {"1": 29, "2": 29, "3": 17, "4": 3, "5": 2, "6": 2, "7 to 66": 19}, "modes_that_carry_the_most_heat": [{"branch": 1, "at": "q = (0, 0, 1/5)", "equivalent_wavevectors": 2, "frequency_cm-1": 40, "speed_km_per_s": 5.4, "lifetime_ps": 160, "percent_of_heat": 4.8}, {"branch": 3, "at": "q = (0, 0, 1/5)", "equivalent_wavevectors": 2, "frequency_cm-1": 74, "speed_km_per_s": 9.6, "lifetime_ps": 46, "percent_of_heat": 4.2}, {"branch": 2, "at": "q = (0, 1/5, 1/5)", "equivalent_wavevectors": 4, "frequency_cm-1": 65, "speed_km_per_s": 5.5, "lifetime_ps": 57, "percent_of_heat": 3.5}, {"branch": 2, "at": "q = (1/5, 1/5, −1/5)", "equivalent_wavevectors": 4, "frequency_cm-1": 79, "speed_km_per_s": 5.4, "lifetime_ps": 52, "percent_of_heat": 3.3}, {"branch": 2, "at": "q = (1/5, 0, 0)", "equivalent_wavevectors": 2, "frequency_cm-1": 52, "speed_km_per_s": 4.9, "lifetime_ps": 96, "percent_of_heat": 3.1}, {"branch": 2, "at": "q = (1/5, 0, −1/5)", "equivalent_wavevectors": 2, "frequency_cm-1": 54, "speed_km_per_s": 5.6, "lifetime_ps": 71, "percent_of_heat": 3.0}, {"branch": 1, "at": "q = (1/5, 0, 0)", "equivalent_wavevectors": 2, "frequency_cm-1": 48, "speed_km_per_s": 4.8, "lifetime_ps": 95, "percent_of_heat": 2.9}, {"branch": 1, "at": "q = (0, 1/5, 0)", "equivalent_wavevectors": 2, "frequency_cm-1": 43, "speed_km_per_s": 4.9, "lifetime_ps": 84, "percent_of_heat": 2.6}], "heat_capacity_weighted_anharmonic_linewidth_percent_of_frequency": 0.75, "cubic_forces_at_classical_thermal_displacements_percent_of_harmonic": 12, "four_phonon_percent_of_heat_carrying_phonons_scattering": 8, "tunnelling_percent_of_conductivity": 3}, "ground_state": {"method": "r²SCAN", "program": "dft", "energy_above_hull_meV_per_atom": 8, "magnetic_order": "none"}, "notes_on_the_results": {"notes": ["The direction of the lowest principal value lies along b.", "The conductivity would be 10% higher without four-phonon scattering, and unchanged in the relaxation-time approximation.", "Our own correction for the longest sound waves, which phono3py's mesh samples poorly, gives 19% of the conductivity.", "Tunnelling isn't calculated again for the mean values without four-phonon scattering, with one isotope of each element and in grains, but is held at 0.54 W/(m K).", "By the fitted force constants, the lowest optical mode at Γ is 128 cm⁻¹, with 85% of its kinetic energy on O (44% on O3 and 27% on O1); and the lowest mode of the waves that double the cell, at q = (0, 0, 1/2), is 96 cm⁻¹, with 51% of its kinetic energy on O (18% on O3 and 13% on O4), 27% on Si and 22% on Al.", "A separate calculation of its harmonic spectrum, by frozen waves, found no imaginary mode at its own wavevectors."]}, "run_times": {"this_property": ["Drawing of randomly displaced supercells: 3 s on 4 vCPUs (Intel Xeon).", "r²SCAN single point, 56 runs: from 8 s (66 atoms, 4 k-points) to 51 s (110 atoms, 6 k-points) on 4 vCPUs, summing to 23 min.", "r²SCAN single point, 17 runs: from 5 s (66 atoms, 2×2×2 k-mesh) to 22 s (110 atoms, 4 k-points) on 16 vCPUs, summing to 3.6 min.", "r²SCAN single point (110 atoms, 2×2×2 k-mesh): 3 s on one H100 GPU.", "r²SCAN DFPT permittivity and Born charges with their ground state (22 atoms, 45 k-points, further k-points of its own for the field's response): 3 s on one H100 GPU.", "phono3py and FourPhonon, phonon Boltzmann transport with three-phonon scattering and randomly sampled four-phonon processes, after a fit of force constants to given forces (22 atoms, 250 three-phonon q-points): 4.6 min on 16 vCPUs (Intel Xeon).", "Together these used 3.7 vCPU-hours and 6 s of an H100."]}}